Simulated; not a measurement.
{"material": "amorphous Hf₃₁Al₃₀Si₂₁Y₁₈ oxide", "nominal_atomic_percent": {"Al": 10.87, "Hf": 11.23, "O": 63.77, "Si": 7.61, "Y": 6.52}, "how_its_cells_were_made": "The learned potential PET-MAD-S 1.6 cooled 6 melts of about 100 atoms (starting temperature 4200 to 4400 K) at 93 to 98 K/ps, with its pressure corrected to DFT's, to 45% of their starting temperature, and then to 300 K in a few ps. VASP, in r²SCAN+rVV10 without spin, then relaxed each glass's atoms and volume at 0 K. Springs kept the hot anions from pairing. So fast a quench leaves more disorder than a real glass has, and the composition may really crystallise or unmix.", "cell": "Number 5 of 6. One cell's values scatter about the glass's.", "atoms_in_the_cell": {"Al": 11, "Hf": 11, "O": 63, "Si": 7, "Y": 7}, "structure": {"method": "A learned potential's quench, last relaxed in r²SCAN+rVV10 by our DFT code.", "cubic_cell_side_angstrom": 10.642, "positions_angstrom": {"Al": [[2.19, 5.17, 10.18], [5.75, 8.63, 3.79], [7.4, 9.96, 5.87], [6.05, 10.34, 10.41], [5.04, 8.01, 6.78], [10.37, 5.53, 8.76], [7.66, 0.15, 2.84], [1.0, 8.07, 0.33], [6.53, 7.59, 1.08], [6.53, 2.07, 5.29], [8.9, 1.41, 7.43]], "Hf": [[2.11, 6.38, 3.12], [6.28, 5.55, 4.86], [4.19, 2.89, 9.78], [5.17, 1.73, 1.92], [1.53, 7.2, 6.28], [4.18, 0.08, 7.21], [2.06, 0.61, 10.46], [4.55, 5.05, 7.53], [1.74, 3.06, 2.12], [1.41, 2.64, 8.09], [0.02, 0.28, 3.21]], "O": [[2.23, 9.33, 0.03], [9.45, 10.49, 7.86], [10.16, 0.82, 5.11], [5.46, 7.46, 5.14], [0.45, 1.48, 9.4], [1.45, 5.1, 1.26], [5.92, 9.55, 6.69], [7.27, 3.64, 5.14], [10.06, 2.65, 6.95], [7.78, 3.16, 0.54], [3.99, 6.03, 2.19], [7.87, 10.17, 10.1], [3.01, 6.13, 7.02], [0.85, 7.48, 1.99], [10.34, 3.46, 1.26], [3.48, 3.31, 7.86], [4.6, 4.54, 5.52], [7.96, 7.62, 0.08], [4.91, 3.61, 1.06], [0.57, 8.74, 7.05], [6.5, 1.79, 3.51], [6.1, 3.92, 9.06], [4.92, 10.18, 9.03], [3.14, 10.52, 5.42], [0.84, 1.06, 1.39], [6.44, 0.15, 1.54], [1.6, 9.81, 3.4], [2.77, 7.85, 4.59], [9.39, 5.56, 2.28], [5.95, 1.67, 10.1], [3.88, 1.05, 0.51], [2.2, 4.41, 3.58], [9.13, 9.61, 2.88], [0.98, 2.1, 3.72], [4.3, 9.44, 3.28], [5.02, 1.67, 6.09], [1.07, 4.41, 8.98], [7.66, 1.05, 6.22], [8.91, 1.42, 2.45], [3.49, 8.74, 7.31], [1.56, 2.59, 6.06], [5.3, 7.03, 8.25], [6.78, 7.67, 2.77], [2.83, 1.09, 8.54], [8.79, 4.87, 8.47], [8.24, 2.11, 8.9], [1.93, 6.92, 9.96], [6.62, 5.5, 6.89], [10.13, 5.98, 10.44], [6.23, 4.73, 2.92], [3.52, 2.15, 2.9], [6.87, 9.94, 4.21], [3.84, 5.0, 9.67], [8.92, 8.09, 8.48], [9.88, 3.58, 4.61], [10.24, 9.07, 10.57], [5.45, 8.68, 0.31], [0.06, 6.07, 7.13], [8.74, 8.82, 5.94], [2.38, 3.0, 0.04], [0.6, 6.61, 4.55], [6.08, 5.95, 0.56], [8.2, 6.09, 4.7]], "Si": [[5.23, 5.12, 1.68], [0.11, 2.35, 5.23], [7.09, 2.82, 9.77], [8.77, 8.82, 9.99], [10.39, 5.1, 1.12], [9.66, 9.02, 7.27], [2.96, 9.47, 4.19]], "Y": [[8.33, 3.59, 2.96], [3.37, 2.83, 4.97], [7.18, 6.08, 9.1], [9.39, 7.44, 3.49], [3.83, 8.19, 9.55], [8.96, 4.77, 6.26], [9.46, 1.55, 0.24]]}}, "density": {"method": "The volume that VASP's r²SCAN+rVV10 gave after the learned potential's quench.", "known_error": "It was 4% from the measured density (root mean square) in 45 oxide glasses and dense films.", "g_per_cm3": 5.63}, "thermal_conductivity": {"method": "Calculated by the harmonic theory of Allen and Feldman, in r²SCAN+rVV10 without spin, by our plane-wave PAW DFT code. That relaxed the cell's atoms again at its volume, to 0.003 eV/Å, and found its force constants by perturbation theory, at 500 eV and Γ. They were interpolated to 4×4×4 wavevectors, with the long-ranged forces of the Born charges. A mode's diffusivity sums its couplings to the others by the heat flux, and we gave that sum's delta function a Gaussian's standard deviation of 1.3 meV, which is four spacings of the lower half of the modes. The modes have Bose–Einstein statistics, and the structure is frozen at every temperature. Anharmonicity, the long free paths of sound waves, any electrons' heat and a film's interfaces are left out.", "known_error": "It usually reads low, and it failed its check on films. For about 55 bulk oxide glasses at room temperature, it gave a median 0.8 of the measured value, and 0.65 to 1.1 for eight in ten. About a quarter of those were measured as diffusivities, which we multiplied by our own heat capacities. For 19 oxide and nitride films the median was 0.8 too, but that range was 0.5 to 1.6, and it predicted the changes between one laboratory's films no better than assuming none. In–Zn and In–Ga–Zn oxides read 0.45 to 0.75, and no oxide of Hf or Zr could be checked. Other temperatures are nearly unchecked, and the cold values can be much lower still, as Si₃N₄'s was at 100 K.", "at_300_k_w_per_m_k": 0.848, "along_x_y_and_z_at_300_k_w_per_m_k": [0.881, 0.783, 0.881], "by_temperature_w_per_m_k": {"100 K": 0.405, "150 K": 0.572, "200 K": 0.694, "250 K": 0.783, "300 K": 0.848, "400 K": 0.933, "500 K": 0.982, "600 K": 1.01}}, "dielectric_response": {"method": "Perturbation theory in r²SCAN+rVV10 by our DFT code, on a shifted 2×2×2 mesh, with the ions' part from the harmonic modes at Γ. One soft mode can dominate that part in a cell.", "known_error": "These weren't themselves checked against measurements. In 356 oxide cells both constants were a median 2% above those of a method in VASP, whose static constant erred by about 25% against measured oxides. That one was 1.6 to 1.8 times too high for five of nine films with much La or Zr, and only 0.4 to 0.6 of the four highest measured constants, those of Nb₂O₅, SrTa₂O₆, LaLuO₃ and a bismuth borate.", "electronic_dielectric_constant": 3.45, "static_dielectric_constant": 15.9, "mean_born_charges_e": {"Al": 2.88, "Hf": 4.65, "O": -2.11, "Si": 3.38, "Y": 3.82}}, "run_times": ["r²SCAN+rVV10 relaxation, perturbation theory with a field and Allen–Feldman sums in our DFT code (99 atoms): 593 s on 16 vCPUs (AMD EPYC)."]}